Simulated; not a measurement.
{"formula": "Bi12SiO20", "space_group": "I23", "property": "point defect", "of": {"defect": "Cl on O's site", "site": ["O", "8c", 0.1972, 0.1972, 0.1972]}, "method": {"name": "DD-RSH-CAM supercell at one k-point, with the atoms held where r²SCAN left them after a search in PBEsol, and corrected for its size", "program": "VASP 6.6.1, with our DFT code for the band gap and the permittivities, and pydefect 0.10.1 for the correction", "known_error": "Seventeen donors' levels were 0.19 eV from measured ones on average, but the six deeper than 0.1 eV were 0.4 off and the worst 1.7."}, "notes": ["Only the nearest neighbours are listed, so longer bonds may be left out.", "In our tests on nine oxides of Zn, Cd or main-group metals, DD-RSH-CAM's gap was always wider than the measured one, by 0.7 eV on average. So this gap may be too wide, and levels may lie nearer one edge or both than is given.", "The remaining notes are on the crystal's structure and ground state.", "With spin–orbit coupling a gap in r²SCAN is usually too narrow, so it needn't be nearer the real one than the gap without."], "caution": "Some of these results are doubtful; see the notes after them.", "structure": {"cell": {"a": 10.147}, "sites": [["Bi", "24f", 0.0162, 0.1759, 0.3178], ["Si", "2a", 0, 0, 0], ["O", "8c", 0.1972, 0.1972, 0.1972], ["O", "8c", 0.4061, 0.4061, 0.4061], ["O", "24f", 0.0136, 0.3667, 0.7503]], "relaxed_in": "r²SCAN", "starting_structure": "a measured one from the Crystallography Open Database"}, "values": {"host_band_gap_eV": 4.27, "stable_charges": [1, 0], "further_charges_may_be_stable": true, "transition_levels": [{"charges": "+1/0", "above_valence_band_eV": 4.07, "below_conduction_band_eV": 0.19}]}, "ground_state": {"method": "r²SCAN", "program": "our DFT code", "energy_above_hull_meV_per_atom": 0, "magnetic_order": "none"}, "notes_on_the_results": {"notes": ["Charges from +1 to −1 were calculated, in a supercell of 66 atoms whose images lie 10.1 Å apart. There, at one mean-value k-point, away from Γ, VASP relaxed ten defect structures with PBEsol, and then, with r²SCAN, the best at each charge that the defect held. A relaxation stops, often at its first step in the second functional, once it is predicted to gain under 4 meV more in the first or 8 meV in the second, and that gain is counted. One that runs out of steps may have up to 50 meV left. The size correction (after Kumagai and Oba) uses a static permittivity of 42. Of three sites it is on the one that is lowest at a charge of +1, by 0.32 and 0.81 eV in PBEsol. Its other charges were started only there, and on another site its levels may differ.", "VASP then ran DD-RSH-CAM on two of the defect's structures and on the perfect cell, with the atoms held. Those are the states that were stable in r²SCAN or might become so, and the hybrid hasn't tested any other charge. The valence-band top is the perfect cell's highest level, moved by r²SCAN's step from its k-point to the true top, and the gap of 4.3 eV is DD-RSH-CAM's by our DFT code. These values leave out spin–orbit coupling, which narrows the ground state's gap by 0.35 eV. DD-RSH-CAM's share of exact exchange falls from 100% at short range to 18% at long range, which is the inverse of the crystal's electronic permittivity, and is half way between at 0.4 Å.", "As the Fermi level rises through the gap, the defect's charge goes from +1 to 0. (+1/0) lies 4.07 eV above the valence-band top and 0.19 eV below the conduction-band bottom. No negative state was found to be stable in the gap (but no starting structure put a second electron into the first one's distortion).", "Counting from the valence-band top, the study from r²SCAN's energies, in HSE06's gap of 3.6 eV, has (+1/0) at 3.37 eV. That puts (+1/0) 0.23 eV below HSE06's conduction-band bottom. That study's energy at a charge of 0 isn't plain r²SCAN's, whose self-interaction tends to spread a carrier. The trapped electron's energy is taken from its orbital, as calculated in the same structure without that carrier. Not all of that study's levels are settled.", "At a charge of +1, it has 6 Bi at 2.78 to 3.19 Å and 7 O at 2.96 to 3.26 Å, where O had 3 Bi at 2.22 Å and 6 O at 2.80 to 3.05 Å, and lies 0.3 Å off the site. At a charge of 0, with one unpaired electron and 36% of the atoms' spin on one Bi, it has 6 Bi at 2.77 to 3.23 Å and 7 O at 2.91 to 3.33 Å, where O had 3 Bi at 2.22 Å and 6 O at 2.80 to 3.05 Å.", "At a charge of −1 the extra electrons spread widely from each of the search's usual starting structures that settled in PBEsol, whose conduction band lies too low. So four distorted starting structures were relaxed again at a k-point where that band lies 0.48 eV higher. The lowest structure that kept those electrons localised gave no such state back at the usual k-point, with its atoms held. A DX centre isn't ruled out.", "The remaining notes are on the crystal's structure and ground state.", "The ground state's band edges weren't searched for again with spin–orbit coupling, so its gap with that may be too wide.", "Without spin–orbit coupling, a wide gap in r²SCAN of an oxide of Bi is typically within about 10% of the measured edge of absorption."]}, "run_times": {"this_property": ["Our DFT code, r²SCAN DFPT permittivity and Born charges with their ground state (33 atoms, 3×3×3 k-mesh, further k-points of its own for the field's response): 54 s on 16 vCPUs (AMD EPYC).", "Our DFT code, RPA@r²SCAN dielectric matrix at one q-point with its ground state (33 atoms, 1 k-point, 2,179 empty bands, 100 eV screening cutoff): 66 s on 16 vCPUs (AMD EPYC).", "Our DFT code, DD-RSH-CAM single point (33 atoms, 3×3×3 k-mesh): 83 s on 16 vCPUs (AMD EPYC).", "Our DFT code, DD-RSH-CAM's screened stand-in single point with band energies (33 atoms, 3×3×3 k-mesh, bands at 2 k-points): 2.9 min on 16 vCPUs (AMD EPYC).", "Our DFT code, r²SCAN single point (33 atoms, 5×5×5 k-mesh): 23 s on 16 vCPUs (AMD EPYC).", "Our DFT code, HSE06 single point with band energies (33 atoms, 3×3×3 k-mesh, bands at 2 k-points): 2.2 min on 16 vCPUs (AMD EPYC).", "Our DFT code, r²SCAN single point with band energies (33 atoms, 32 k-points, bands at 4 k-points): 27 s on 4 vCPUs (AMD EPYC).", "Our DFT code, r²SCAN DFPT Γ-point phonons, permittivity and Born charges with their ground state (33 atoms, 3×3×3 k-mesh, further k-points of its own for the field's response): 2.7 min on 16 vCPUs (AMD EPYC).", "pydefect, finite-size charge corrections, 14 runs: 2 to 4 s each on 4 vCPUs, summing to 34 s.", "Its runs, timed or not, include those on the perfect crystal, and the semilocal search for the defect's structures."]}}